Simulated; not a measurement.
{"formula": "CaLa2Y6", "space_group": "P-1", "property": "relaxed structure and formation energy", "method": {"name": "r²SCAN", "program": "dft", "known_error": "On alloys and other crystals with few anions or none in our tests, it missed measured formation enthalpies by 0.05 eV per atom and volumes by 1.5% on average. Its competing phases and elements may have used any of our builds. Put on one zero, their energies agreed within 0.13 meV per atom in nine of ten, but about one magnetic run in fifty ended in another state."}, "notes": ["A learned potential took the relaxation's first steps, and DFT finished it. No distortion of lower symmetry was looked for, except any that an order of spins or orbitals brings, so the crystal may be unstable against one.", "The hull is built from a list of measured and predicted phases of these elements, in the same method. Most of those were relaxed by a learned potential and then loosely by DFT, which in a few left the potential's cell as it was.", "In our tests the cohesive energies of 22 transition metals missed by 0.4 eV per atom on average, and a compound carries its elements' errors in proportion.", "The states at the Fermi level are averaged over about 0.1 eV.", "A label such as La1 counts that element's sites, in the structure's order.", "The formation energy is relative to fcc Ca, double hcp La and hcp Y (ferromagnetic in r²SCAN, unlike the real metal; the moments lower that metal by about 40 meV per Y atom).", "Our list of phases has no other structure of this formula, so none was compared.", "r²SCAN can give a metal moments that are too large, or that the real one lacks, and can choose the wrong order."], "values": {"formation_energy_eV_per_atom": 0.044, "energy_above_hull_meV_per_atom": 44, "cohesive_energy_eV_per_atom": 3.81, "band_gap_eV": 0.0, "states_at_fermi_level_per_eV_per_atom": 0.99, "unenhanced_sommerfeld_coefficient_mJ_per_K2_per_mol_of_atoms": 2.33, "density_g_per_cm3": 4.46, "volume_Å3_per_atom": 35.23, "magnetic_order": "antiferromagnetic", "kind_of_order_is_decided_in_this_method": true, "net_moment_μB_per_formula_unit": 0.0, "dimensions_of_bonding": 3, "is_polar": false, "nearest_neighbours_Å": {"La–Y": 3.58, "Y–Y": 3.61, "Ca–Y": 3.65}, "neighbours": {"Ca": "10 Y at 3.65 to 3.74 Å and 2 La at 3.74 and 3.79 Å [anticuboctahedron]", "La1 and La2": "3 La at 3.59 to 3.77 Å, 8 Y at 3.58 to 3.75 Å and 1 Ca at 3.74 to 3.79 Å", "Y1": "9 Y at 3.61 to 3.76 Å, 1 La at 3.66 Å and 2 Ca at 3.68 and 3.69 Å [anticuboctahedron]", "Y2": "7 Y at 3.61 to 3.73 Å, 1 Ca at 3.67 Å and 4 La at 3.68 to 3.72 Å [cuboctahedron]", "Y3": "4 La at 3.60 to 3.74 Å, 7 Y at 3.64 to 3.72 Å and 1 Ca at 3.73 Å [anticuboctahedron]", "Y4": "9 Y at 3.61 to 3.73 Å, 1 Ca at 3.68 Å and 2 La at 3.68 and 3.75 Å [cuboctahedron]", "Y5": "7 Y at 3.61 to 3.74 Å, 3 Ca (2 at 3.65 and 1 at 3.74 Å) and 2 La at 3.72 and 3.75 Å [anticuboctahedron]", "Y6": "3 La (1 at 3.58, 1 at 3.68 and 1 at 3.73 Å), 7 Y at 3.61 to 3.76 Å and 2 Ca at 3.66 and 3.68 Å [anticuboctahedron]"}, "lowest_mixture_of_other_formulas": [{"formula": "Y", "share_of_atoms": 0.667}, {"formula": "La", "share_of_atoms": 0.222}, {"formula": "Ca", "share_of_atoms": 0.111}], "energy_above_that_mixture_meV_per_atom": 44}, "structure": {"cell": {"a": 7.395, "b": 9.199, "c": 9.766, "alpha": 76.77, "beta": 78.87, "gamma": 89.68}, "sites": [["Ca", "2i", 0.2131, 0.3349, 0.1438], ["La", "2i", 0.3776, 0.337, 0.4818], ["La", "2i", 0.4184, 0.9887, 0.338], ["Y", "2i", 0.0439, 0.3276, 0.8146], ["Y", "2i", 0.0821, -0.0014, 0.6691], ["Y", "2i", 0.1177, 0.667, 0.5153], ["Y", "2i", 0.2484, 0.9989, 0.9979], ["Y", "2i", 0.2823, 0.6695, 0.8511], ["Y", "2i", 0.4491, 0.6706, 0.1823]], "relaxed_in": "r²SCAN", "before_relaxation": {"source": "a calculated one from the Alexandria database", "space_group": "P-1", "cell": {"a": 7.325, "b": 9.109, "c": 9.677, "alpha": 76.59, "beta": 79.13, "gamma": 89.95}, "sites": [["Ca", "2i", 0.212, 0.3354, 0.1431], ["La", "2i", 0.3781, 0.3349, 0.483], ["La", "2i", 0.4207, 0.9925, 0.3362], ["Y", "2i", 0.0422, 0.3285, 0.8141], ["Y", "2i", 0.0853, 0.003, 0.6658], ["Y", "2i", 0.1221, 0.6648, 0.5167], ["Y", "2i", 0.2486, 0.992, 0.9975], ["Y", "2i", 0.2828, 0.6701, 0.8522], ["Y", "2i", 0.4506, 0.6709, 0.1843]]}}, "run_times": {"relaxation_and_ground_state": ["The learned potential PET-MAD, first guess at the structure, which DFT may not use (18 atoms): 11 s on 4 vCPUs (AMD EPYC).", "r²SCAN single point, 51 runs: from 15 s (18 atoms, 80 k-points, light settings) to 7.6 min (36 atoms, 48 k-points, spin-polarised, light settings) on 16 vCPUs (AMD EPYC), summing to 2.0 h.", "r²SCAN relaxation, 5 runs (18 atoms, spin-polarised): from 2.0 min (60 k-points, 5 steps) to 4.3 min (160 k-points, 2 steps) on 16 vCPUs (AMD EPYC), summing to 17 min.", "r²SCAN single point, 2 runs (36 atoms, 45 k-points, spin-polarised, light settings): 6.7 to 20 min each on 16 vCPUs (AMD EPYC).", "r²SCAN single point with band energies (18 atoms, 160 k-points, bands at 229 k-points, spin-polarised): 5.8 min on 16 vCPUs (AMD EPYC).", "Together these used 46 vCPU-hours."]}}